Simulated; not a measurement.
{"material": "TiTe on H-terminated diamond(110)", "family": "contacts to diamond", "design": {"semiconductor": "diamond", "face": "(110)", "contact": "TiTe", "termination": "H"}, "name": "TiTe on H-terminated diamond(110)", "semiconductor": "diamond", "semiconductor_face": "(110)", "contact": "TiTe", "contact_structure": "relaxed from COD 1539681", "contact_space_group": "P6_3/mmc", "spin": "none, so any magnetic order is left out", "terminating_element": "H", "segregated_element": null, "method": "Periodic cells of alternating semiconductor and contact, each with two interfaces and its own orientation of the contact, which takes the strain. The learned potential PET-MAD chose each cell's endings and arrangement. Our DFT code then relaxed all but the semiconductor's middle in r²SCAN (PAW, 480 eV). A barrier joins r²SCAN's Fermi level to the bulk's HSE06 band edges through the electrostatic potential in that middle, with spin–orbit coupling in the valence edge. It and the interface energy are means of the cell's two interfaces. The interface energy is against the bulk semiconductor and the strained contact, whose strain energy is the learned potential's, at the chemical potentials given, which are in the middle of any range that is left free, and against the pure element for any added atoms. That with no reservoir has each cell at the potentials that favour it least, of those that the two crystals allow. A relaxation has settled once its forces are under 0.12 eV/Å and the next step promises under 0.03 eV, or once they are under 0.35 eV/Å and two steps have gained under 0.03 eV.", "check_against_measurements": {"summary": "This method failed its comparison with measurements on such contacts. Against published hole barriers of 38 contacts on bare or terminated diamond, it was 0.62 eV off (root mean square), and 0.31 eV too high on average. The difference between two contacts or terminations was 0.66 eV off, which ties with the 0.67 eV of predicting none. Compounds and interface energies are unchecked. That comparison came before terminated faces were made to keep their order, and a rerun of most of those cases was no better. The calculated gap is 5.30 eV, against a measured 5.47 (as quoted by Baumann and Nemanich, Journal of Applied Physics 83, 2072, 1998). So these values are this method's, and aren't known to be a real contact's.", "properties": {}}, "notes": ["the interface energy includes the added atoms' binding, against their own gas or crystal, so it can be negative", "every interface is clean and at 0 K; the search lets the outer 3 to 4 Å of each crystal mix, which for a reactive metal can take up most or all of the contact, as that may be only 11 Å thick", "the search is short and can miss the lowest arrangement, and the barriers have no image lowering or band bending", "the k-mesh is shifted to leave out the zone's centre, so states at a band's very edge aren't sampled; a negative barrier means that the Fermi level lies in the band, and its size is rough", "VASP supplied the band edges' small steps from the k-mesh to the true extrema, and the spin–orbit shift", "each face has one terminating atom for each of its outer atoms, and the search favoured arrangements that keep that layer on it under the contact"], "caution": "Some of these results are doubtful; see the notes after them.", "electron_barrier_eV": 4.92, "hole_barrier_eV": 0.37, "hse06_band_gap_eV": 5.3, "interface_energy_J_per_m2": -0.36, "interface_energy_with_no_reservoir_J_per_m2": 0.05, "values_are": "means over the cells", "cells_without_a_result": 0, "barrier_standard_error_eV": 0.1, "barrier_standard_error_is": "from the 0.14 eV by which such a contact's cells usually scatter", "chemical_potentials_against_the_elements_eV": {"C": 0.0, "Ti": -0.69, "Te": -0.69}, "cells": [{"contact_face": "(10-10)", "contact_strains_percent": [5.2, -3.9], "area_angstrom2": 53.8, "formula": "C144H24Te20Ti16", "electron_barrier_eV": 4.96, "hole_barrier_eV": 0.33, "interface_energy_J_per_m2": -0.4, "k_mesh": [4, 4, 1], "largest_force_eV_per_angstrom": 0.188, "relaxation_settled": true, "thickest_mixed_layer_angstrom": 0.0, "contact_atoms": 36, "contact_atoms_over_3.6_angstrom_from_the_semiconductors": 36, "structure_from_the_learned_potential": {"lattice_angstrom": [[0.0, 7.121, 0.0], [-7.553, 0.0, 0.0], [0.927, -4.722, 39.042]], "species": ["Te", "Te", "Ti", "Te", "Ti", "Ti", "Ti", "Te", "Te", "Te", "H", "H", "H", "H", "H", "H", "H", "H", "H", "H", "H", "H", "C", "C", "C", "C", "C", "C", "C", "C", "C", "C", "C", "C", "C", "C", "C", "C", "C", "C", "C", "C", "C", "C", "C", "C", "C", "C", "C", "C", "C", "C", "C", "C", "C", "C", "C", "C", "C", "C", "C", "C", "C", "C", "C", "C", "C", "C", "C", "C", "C", "C", "C", "C", "C", "C", "C", "C", "C", "C", "C", "C", "C", "C", "C", "C", "C", "C", "C", "C", "C", "C", "C", "C", "C", "C", "C", "C", "C", "C", "C", "C", "C", "C", "C", "C", "C", "C", "C", "C", "C", "C", "C", "C", "C", "C", "C", "C", "C", "C", "C", "C", "C", "C", "C", "C", "C", "C", "C", "C", "C", "C", "C", "C", "C", "C", "C", "C", "C", "C", "C", "C", "C", "C", "C", "C", "C", "C", "C", "C", "C", "C", "C", "C", "C", "C", "C", "C", "C", "C", "C", "C", "C", "C", "C", "C", "H", "H", "H", "H", "H", "H", "H", "H", "H", "H", "H", "H", "Te", "Te", "Ti", "Ti", "Te", "Te", "Ti", "Ti", "Te", "Te", "Ti", "Ti", "Ti", "Ti", "Te", "Te", "Te", "Te", "Te", "Te", "Ti", "Ti", "Ti", "Ti", "Te", "Te"], "cartesian_positions_angstrom": [[-0.862, 7.311, -17.51], [-2.642, 3.384, -17.657], [-4.367, 3.884, -15.2], [-3.912, 1.273, -14.379], [-1.901, 5.352, -15.68], [-5.339, 6.54, -12.846], [-5.239, 3.104, -12.59], [-6.254, 4.85, -10.918], [-3.077, 4.917, -13.028], [-5.065, 1.127, -10.831], [-5.016, 3.283, -7.78], [-2.513, 3.257, -7.808], [-1.224, 4.77, -7.807], [-5.014, 6.811, -7.792], [-7.499, 6.808, -7.804], [-7.512, 3.249, -7.834], [-2.499, 6.821, -7.802], [-6.252, 4.764, -7.793], [-3.797, 4.759, -7.802], [-6.269, 1.192, -7.787], [-3.778, 1.186, -7.794], [-1.238, 1.224, -7.817], [-1.229, 5.368, -6.894], [-5.004, 2.656, -6.885], [-2.498, 2.658, -6.895], [-3.764, 5.357, -6.888], [-7.517, 2.669, -6.908], [-5.013, 6.214, -6.879], [-2.498, 6.21, -6.896], [-7.52, 6.208, -6.892], [-6.263, 5.36, -6.882], [-6.263, 1.814, -6.892], [-3.754, 1.801, -6.894], [-1.229, 1.81, -6.895], [-6.28, 0.896, -5.671], [-5.021, 3.559, -5.658], [-2.496, 3.564, -5.663], [-3.762, 4.443, -5.661], [-1.242, 4.454, -5.67], [-7.539, 3.562, -5.666], [-5.019, 7.131, -5.654], [-3.756, 0.896, -5.664], [-1.242, 0.884, -5.672], [-2.505, 7.122, -5.667], [-7.532, 7.126, -5.672], [-6.276, 4.449, -5.656], [-7.538, 2.676, -4.405], [-6.28, 1.78, -4.403], [-3.768, 1.784, -4.4], [-1.248, 1.777, -4.409], [-5.027, 2.67, -4.397], [-2.508, 2.678, -4.402], [-3.769, 5.342, -4.403], [-1.248, 5.343, -4.404], [-2.51, 6.236, -4.406], [-5.022, 6.235, -4.397], [-7.543, 6.241, -4.41], [-6.282, 5.351, -4.404], [0.0, 0.0, -3.147], [-1.259, 4.451, -3.147], [0.0, 3.561, -3.147], [-1.259, 0.89, -3.147], [-5.036, 0.0, -3.147], [-6.294, 4.451, -3.147], [-5.036, 3.561, -3.147], [-6.294, 0.89, -3.147], [-2.518, 0.0, -3.147], [-3.777, 4.451, -3.147], [-2.518, 3.561, -3.147], [-3.777, 0.89, -3.147], [-6.294, 1.78, -1.888], [0.0, 6.231, -1.888], [-6.294, 5.341, -1.888], [0.0, 2.67, -1.888], [-3.777, 1.78, -1.888], [-5.036, 6.231, -1.888], [-3.777, 5.341, -1.888], [-5.036, 2.67, -1.888], [-1.259, 1.78, -1.888], [-2.518, 6.231, -1.888], [-1.259, 5.341, -1.888], [-2.518, 2.67, -1.888], [-5.036, 3.561, -0.629], [-6.294, 0.89, -0.629], [-5.036, 0.0, -0.629], [-6.294, 4.451, -0.629], [-2.518, 3.561, -0.629], [-3.777, 0.89, -0.629], [-2.518, 0.0, -0.629], [-3.777, 4.451, -0.629], [0.0, 3.561, -0.629], [-1.259, 0.89, -0.629], [0.0, 0.0, -0.629], [-1.259, 4.451, -0.629], [-3.777, 5.341, 0.629], [-5.036, 2.67, 0.629], [-3.777, 1.78, 0.629], [-5.036, 6.231, 0.629], [-1.259, 5.341, 0.629], [-2.518, 2.67, 0.629], [-1.259, 1.78, 0.629], [-2.518, 6.231, 0.629], [-6.294, 5.341, 0.629], [-7.553, 2.67, 0.629], [-6.294, 1.78, 0.629], [-7.553, 6.231, 0.629], [-2.518, 0.0, 1.888], [-3.777, 4.451, 1.888], [-2.518, 3.561, 1.888], [-3.777, 0.89, 1.888], [0.0, 0.0, 1.888], [-1.259, 4.451, 1.888], [0.0, 3.561, 1.888], [-1.259, 0.89, 1.888], [-5.036, 0.0, 1.888], [-6.294, 4.451, 1.888], [-5.036, 3.561, 1.888], [-6.294, 0.89, 1.888], [-1.259, 1.78, 3.147], [-2.518, 6.231, 3.147], [-1.259, 5.341, 3.147], [-2.518, 2.67, 3.147], [-6.294, 1.78, 3.147], [-7.553, 6.231, 3.147], [-6.294, 5.341, 3.147], [-7.553, 2.67, 3.147], [-3.777, 1.78, 3.147], [-5.036, 6.231, 3.147], [-3.777, 5.341, 3.147], [-5.036, 2.67, 3.147], [-5.046, 3.562, 4.402], [-6.301, 0.898, 4.412], [-3.792, 0.893, 4.408], [-2.532, -0.0, 4.403], [-5.047, -0.004, 4.405], [-2.526, 3.571, 4.394], [-0.011, 3.569, 4.395], [-1.269, 0.894, 4.408], [-6.302, 4.456, 4.404], [-1.272, 4.462, 4.406], [-3.786, 4.452, 4.402], [-7.56, 0.001, 4.404], [-2.537, 6.238, 5.669], [-5.043, 2.673, 5.666], [-6.308, 1.802, 5.665], [-3.781, 1.795, 5.661], [-5.05, 6.222, 5.66], [-3.788, 5.341, 5.664], [-2.531, 2.684, 5.652], [-0.014, 2.685, 5.663], [-1.276, 1.797, 5.663], [-1.277, 5.352, 5.671], [-6.315, 5.344, 5.664], [-7.569, 6.234, 5.664], [-3.788, 4.425, 6.886], [-2.536, 0.032, 6.898], [-6.315, 4.434, 6.898], [-5.053, 3.582, 6.897], [-5.057, 0.026, 6.887], [-1.271, 0.883, 6.892], [-1.284, 4.428, 6.888], [-2.536, 3.576, 6.889], [-0.023, 3.571, 6.905], [-6.312, 0.88, 6.887], [-3.804, 0.873, 6.887], [-7.57, 0.025, 6.897], [-3.788, 5.024, 7.798], [-6.312, 1.476, 7.801], [-2.533, 6.57, 7.821], [-5.049, 6.572, 7.815], [-5.048, 2.988, 7.814], [-2.523, 2.964, 7.793], [-1.255, 1.482, 7.804], [-6.312, 5.035, 7.811], [-3.813, 1.46, 7.807], [-0.021, 2.963, 7.812], [-1.285, 5.043, 7.789], [-7.556, 6.549, 7.81], [-0.628, 2.281, 10.855], [-0.785, 5.851, 10.801], [-1.593, 4.083, 12.669], [-1.745, 7.638, 12.626], [-4.448, 7.616, 11.58], [-4.397, 3.987, 11.558], [-6.3, 5.792, 12.758], [-6.251, 2.262, 12.805], [-2.197, 5.834, 14.768], [-2.118, 2.296, 14.701], [0.072, 7.531, 14.796], [0.457, 4.595, 15.141], [-4.586, 7.255, 14.231], [-4.304, 4.183, 14.205], [-4.839, 1.452, 19.092], [-7.859, 7.276, 17.625], [-6.325, 4.44, 17.974], [-5.631, 2.252, 15.553], [-4.639, 6.02, 21.54], [-3.643, 2.286, 21.642], [0.959, -0.63, 19.767], [-0.667, 4.382, 23.466], [-5.761, 1.049, 22.952], [-5.379, 3.798, 23.16], [-6.334, 6.002, 24.616], [-6.897, 2.433, 25.098]]}, "structure_relaxed_in_r2scan": {"lattice_angstrom": [[0.0, 7.121, 0.0], [-7.553, 0.0, 0.0], [0.891, -4.295, 38.958]], "species": ["Te", "Te", "Ti", "Te", "Ti", "Ti", "Ti", "Te", "Te", "Te", "H", "H", "H", "H", "H", "H", "H", "H", "H", "H", "H", "H", "C", "C", "C", "C", "C", "C", "C", "C", "C", "C", "C", "C", "C", "C", "C", "C", "C", "C", "C", "C", "C", "C", "C", "C", "C", "C", "C", "C", "C", "C", "C", "C", "C", "C", "C", "C", "C", "C", "C", "C", "C", "C", "C", "C", "C", "C", "C", "C", "C", "C", "C", "C", "C", "C", "C", "C", "C", "C", "C", "C", "C", "C", "C", "C", "C", "C", "C", "C", "C", "C", "C", "C", "C", "C", "C", "C", "C", "C", "C", "C", "C", "C", "C", "C", "C", "C", "C", "C", "C", "C", "C", "C", "C", "C", "C", "C", "C", "C", "C", "C", "C", "C", "C", "C", "C", "C", "C", "C", "C", "C", "C", "C", "C", "C", "C", "C", "C", "C", "C", "C", "C", "C", "C", "C", "C", "C", "C", "C", "C", "C", "C", "C", "C", "C", "C", "C", "C", "C", "C", "C", "C", "C", "C", "C", "H", "H", "H", "H", "H", "H", "H", "H", "H", "H", "H", "H", "Te", "Te", "Ti", "Ti", "Te", "Te", "Ti", "Ti", "Te", "Te", "Ti", "Ti", "Ti", "Ti", "Te", "Te", "Te", "Te", "Te", "Te", "Ti", "Ti", "Ti", "Ti", "Te", "Te"], "cartesian_positions_angstrom": [[-0.327, 6.81, -17.411], [-2.17, 3.205, -17.585], [-4.121, 3.963, -15.517], [-3.93, 1.562, -14.094], [-1.778, 5.039, -15.58], [-5.497, 6.694, -12.613], [-5.515, 3.276, -12.738], [-6.519, 5.001, -10.914], [-3.332, 4.999, -13.0], [-5.442, 1.47, -10.756], [-5.038, 3.245, -7.817], [-2.522, 3.246, -7.816], [-1.262, 4.766, -7.814], [-5.04, 6.802, -7.821], [-7.549, 6.802, -7.813], [-7.55, 3.241, -7.814], [-2.524, 6.808, -7.816], [-6.291, 4.766, -7.81], [-3.787, 4.764, -7.818], [-6.296, 1.207, -7.808], [-3.782, 1.204, -7.817], [-1.261, 1.204, -7.81], [-1.263, 5.359, -6.899], [-5.035, 2.653, -6.9], [-2.521, 2.654, -6.9], [-3.78, 5.358, -6.903], [-7.553, 2.651, -6.896], [-5.037, 6.212, -6.902], [-2.522, 6.212, -6.903], [-7.555, 6.209, -6.897], [-6.295, 5.359, -6.896], [-6.294, 1.8, -6.894], [-3.778, 1.798, -6.902], [-1.261, 1.8, -6.896], [-6.296, 0.887, -5.667], [-5.037, 3.563, -5.669], [-2.518, 3.564, -5.668], [-3.778, 4.446, -5.671], [-1.259, 4.448, -5.667], [-7.553, 3.564, -5.666], [-5.037, 7.124, -5.67], [-3.777, 0.886, -5.672], [-1.258, 0.886, -5.666], [-2.518, 7.122, -5.67], [-7.553, 7.122, -5.667], [-6.294, 4.448, -5.667], [-7.553, 2.67, -4.405], [-6.293, 1.779, -4.406], [-3.779, 1.776, -4.409], [-1.262, 1.782, -4.406], [-5.035, 2.672, -4.406], [-2.522, 2.672, -4.407], [-3.776, 5.338, -4.408], [-1.259, 5.34, -4.406], [-2.518, 6.232, -4.407], [-5.032, 6.234, -4.407], [-7.551, 6.23, -4.405], [-6.29, 5.34, -4.406], [0.0, 0.0, -3.147], [-1.259, 4.451, -3.147], [0.0, 3.561, -3.147], [-1.259, 0.89, -3.147], [-5.036, 0.0, -3.147], [-6.294, 4.451, -3.147], [-5.036, 3.561, -3.147], [-6.294, 0.89, -3.147], [-2.518, 0.0, -3.147], [-3.777, 4.451, -3.147], [-2.518, 3.561, -3.147], [-3.777, 0.89, -3.147], [-6.294, 1.78, -1.888], [0.0, 6.231, -1.888], [-6.294, 5.341, -1.888], [0.0, 2.67, -1.888], [-3.777, 1.78, -1.888], [-5.036, 6.231, -1.888], [-3.777, 5.341, -1.888], [-5.036, 2.67, -1.888], [-1.259, 1.78, -1.888], [-2.518, 6.231, -1.888], [-1.259, 5.341, -1.888], [-2.518, 2.67, -1.888], [-5.036, 3.561, -0.629], [-6.294, 0.89, -0.629], [-5.036, 0.0, -0.629], [-6.294, 4.451, -0.629], [-2.518, 3.561, -0.629], [-3.777, 0.89, -0.629], [-2.518, 0.0, -0.629], [-3.777, 4.451, -0.629], [0.0, 3.561, -0.629], [-1.259, 0.89, -0.629], [0.0, 0.0, -0.629], [-1.259, 4.451, -0.629], [-3.777, 5.341, 0.629], [-5.036, 2.67, 0.629], [-3.777, 1.78, 0.629], [-5.036, 6.231, 0.629], [-1.259, 5.341, 0.629], [-2.518, 2.67, 0.629], [-1.259, 1.78, 0.629], [-2.518, 6.231, 0.629], [-6.294, 5.341, 0.629], [-7.553, 2.67, 0.629], [-6.294, 1.78, 0.629], [-7.553, 6.231, 0.629], [-2.518, 0.0, 1.888], [-3.777, 4.451, 1.888], [-2.518, 3.561, 1.888], [-3.777, 0.89, 1.888], [0.0, 0.0, 1.888], [-1.259, 4.451, 1.888], [0.0, 3.561, 1.888], [-1.259, 0.89, 1.888], [-5.036, 0.0, 1.888], [-6.294, 4.451, 1.888], [-5.036, 3.561, 1.888], [-6.294, 0.89, 1.888], [-1.259, 1.78, 3.147], [-2.518, 6.231, 3.147], [-1.259, 5.341, 3.147], [-2.518, 2.67, 3.147], [-6.294, 1.78, 3.147], [-7.553, 6.231, 3.147], [-6.294, 5.341, 3.147], [-7.553, 2.67, 3.147], [-3.777, 1.78, 3.147], [-5.036, 6.231, 3.147], [-3.777, 5.341, 3.147], [-5.036, 2.67, 3.147], [-5.036, 3.561, 4.406], [-6.293, 0.891, 4.407], [-3.778, 0.89, 4.406], [-2.518, -0.0, 4.405], [-5.036, -0.003, 4.407], [-2.517, 3.56, 4.406], [0.0, 3.559, 4.407], [-1.258, 0.89, 4.406], [-6.295, 4.453, 4.408], [-1.258, 4.452, 4.405], [-3.776, 4.452, 4.406], [-7.552, -0.002, 4.406], [-2.518, 6.23, 5.667], [-5.035, 2.668, 5.669], [-6.294, 1.784, 5.669], [-3.776, 1.784, 5.667], [-5.034, 6.229, 5.67], [-3.775, 5.343, 5.669], [-2.518, 2.668, 5.666], [-0.001, 2.666, 5.668], [-1.26, 1.783, 5.667], [-1.26, 5.344, 5.666], [-6.295, 5.345, 5.671], [-7.554, 6.229, 5.668], [-3.778, 4.431, 6.901], [-2.516, 0.02, 6.898], [-6.294, 4.434, 6.903], [-5.037, 3.578, 6.901], [-5.038, 0.018, 6.903], [-1.256, 0.871, 6.897], [-1.257, 4.43, 6.894], [-2.517, 3.579, 6.897], [0.002, 3.578, 6.898], [-6.295, 0.874, 6.901], [-3.778, 0.871, 6.898], [-7.552, 0.018, 6.898], [-3.776, 5.025, 7.817], [-6.298, 1.467, 7.817], [-2.512, 6.55, 7.814], [-5.039, 6.549, 7.82], [-5.038, 2.983, 7.816], [-2.512, 2.988, 7.815], [-1.254, 1.466, 7.812], [-6.298, 5.026, 7.82], [-3.779, 1.465, 7.814], [0.002, 2.985, 7.814], [-1.255, 5.024, 7.808], [-7.551, 6.547, 7.814], [-0.586, 2.177, 10.798], [-0.703, 5.767, 10.681], [-1.732, 4.009, 12.413], [-1.736, 7.5, 12.464], [-4.531, 7.537, 11.914], [-4.524, 3.886, 11.709], [-6.397, 5.68, 12.804], [-6.447, 2.203, 13.041], [-2.141, 5.71, 14.544], [-1.568, 2.215, 14.517], [0.145, 7.132, 15.233], [0.328, 4.284, 14.926], [-4.71, 6.881, 14.579], [-4.464, 4.109, 14.392], [-4.479, 1.624, 18.961], [-8.268, 7.594, 17.886], [-5.607, 5.518, 16.743], [-5.57, 2.046, 15.732], [-4.969, 5.87, 21.387], [-3.23, 2.186, 22.411], [1.028, 0.465, 19.854], [-0.818, 4.123, 23.25], [-5.596, 0.707, 23.287], [-5.362, 4.02, 23.357], [-6.968, 5.909, 24.85], [-6.979, 2.481, 25.062]]}}, {"contact_face": "(10-10)", "contact_strains_percent": [1.9, -0.8], "area_angstrom2": 53.8, "formula": "C168H24Te20Ti16", "electron_barrier_eV": 4.88, "hole_barrier_eV": 0.41, "interface_energy_J_per_m2": -0.32, "k_mesh": [4, 4, 1], "largest_force_eV_per_angstrom": 0.175, "relaxation_settled": true, "thickest_mixed_layer_angstrom": 0.0, "contact_atoms": 36, "contact_atoms_over_3.6_angstrom_from_the_semiconductors": 36, "structure_from_the_learned_potential": {"lattice_angstrom": [[0.0, 7.121, 0.0], [-7.553, 0.0, 0.0], [0.326, 3.386, 42.434]], "species": ["Te", "Te", "Ti", "Ti", "Ti", "Ti", "Te", "Te", "Te", "Te", "H", "H", "H", "H", "H", "H", "H", "H", "H", "H", "H", "H", "C", "C", "C", "C", "C", "C", "C", "C", "C", "C", "C", "C", "C", "C", "C", "C", "C", "C", "C", "C", "C", "C", "C", "C", "C", "C", "C", "C", "C", "C", "C", "C", "C", "C", "C", "C", "C", "C", "C", "C", "C", "C", "C", "C", "C", "C", "C", "C", "C", "C", "C", "C", "C", "C", "C", "C", "C", "C", "C", "C", "C", "C", "C", "C", "C", "C", "C", "C", "C", "C", "C", "C", "C", "C", "C", "C", "C", "C", "C", "C", "C", "C", "C", "C", "C", "C", "C", "C", "C", "C", "C", "C", "C", "C", "C", "C", "C", "C", "C", "C", "C", "C", "C", "C", "C", "C", "C", "C", "C", "C", "C", "C", "C", "C", "C", "C", "C", "C", "C", "C", "C", "C", "C", "C", "C", "C", "C", "C", "C", "C", "C", "C", "C", "C", "C", "C", "C", "C", "C", "C", "C", "C", "C", "C", "C", "C", "C", "C", "C", "C", "C", "C", "C", "C", "C", "C", "C", "C", "C", "C", "C", "C", "C", "C", "C", "C", "C", "C", "H", "H", "H", "H", "H", "H", "H", "H", "H", "H", "H", "H", "Te", "Te", "Ti", "Te", "Ti", "Te", "Ti", "Ti", "Te", "Te", "Ti", "Ti", "Ti", "Ti", "Te", "Te", "Te", "Te", "Te", "Te", "Ti", "Ti", "Ti", "Ti", "Te", "Te"], "cartesian_positions_angstrom": [[-0.734, 4.41, -16.508], [2.778, 4.522, -16.358], [1.062, 4.434, -14.248], [4.829, 4.561, -14.516], [1.1, 0.971, -14.53], [4.874, 0.87, -14.642], [-0.873, 2.648, -13.312], [2.938, 6.332, -13.231], [-0.807, 6.279, -13.245], [3.028, 2.685, -13.245], [-1.27, 4.984, -9.127], [-3.808, 5.001, -9.095], [0.044, 2.988, -9.061], [-1.28, 1.42, -9.098], [-6.282, 1.407, -9.045], [-2.51, 2.898, -9.048], [-3.774, 1.447, -9.069], [-2.555, 6.557, -9.078], [-6.312, 5.002, -9.057], [-5.056, 2.983, -9.066], [-5.038, 6.585, -9.08], [-0.002, 6.671, -9.134], [-1.277, 4.41, -8.176], [-3.788, 0.869, -8.139], [-3.794, 4.434, -8.162], [0.001, 3.577, -8.148], [-6.298, 0.857, -8.117], [-1.273, 0.871, -8.162], [-2.531, 0.028, -8.162], [-2.536, 3.543, -8.167], [-5.056, 3.576, -8.152], [-6.297, 4.425, -8.146], [-5.057, 0.034, -8.153], [0.002, 0.056, -8.174], [-2.532, 6.22, -6.938], [-1.271, 5.364, -6.95], [-5.044, 6.226, -6.923], [-2.528, 2.664, -6.927], [0.006, 2.651, -6.929], [-5.023, 2.654, -6.927], [-3.77, 1.782, -6.897], [-6.278, 1.782, -6.92], [-0.004, 6.24, -6.963], [-3.791, 5.362, -6.914], [-1.273, 1.778, -6.933], [-6.294, 5.352, -6.93], [-5.033, 7.123, -5.676], [-0.008, -0.003, -5.674], [-0.007, 3.562, -5.667], [-2.534, 3.563, -5.673], [-2.522, 7.119, -5.679], [-5.038, 3.562, -5.68], [-3.781, 0.869, -5.676], [-1.277, 4.468, -5.677], [-3.79, 4.455, -5.688], [-6.291, 4.47, -5.675], [-1.268, 0.901, -5.672], [-6.286, 0.88, -5.671], [-3.775, 5.322, -4.421], [-2.515, 6.222, -4.407], [-0.001, 6.239, -4.402], [-5.043, 2.673, -4.422], [-6.307, 5.33, -4.396], [-1.25, 5.339, -4.4], [-5.039, 6.225, -4.402], [-2.508, 2.67, -4.419], [0.004, 2.669, -4.402], [-6.297, 1.76, -4.421], [-1.249, 1.764, -4.417], [-3.776, 1.766, -4.424], [0.0, 0.0, -3.147], [-1.259, 4.451, -3.147], [0.0, 3.561, -3.147], [-1.259, 0.89, -3.147], [-5.036, 0.0, -3.147], [-6.294, 4.451, -3.147], [-5.036, 3.561, -3.147], [-6.294, 0.89, -3.147], [-2.518, 0.0, -3.147], [-3.777, 4.451, -3.147], [-2.518, 3.561, -3.147], [-3.777, 0.89, -3.147], [-6.294, 1.78, -1.888], [0.0, 6.231, -1.888], [-6.294, 5.341, -1.888], [0.0, 2.67, -1.888], [-3.777, 1.78, -1.888], [-5.036, 6.231, -1.888], [-3.777, 5.341, -1.888], [-5.036, 2.67, -1.888], [-1.259, 1.78, -1.888], [-2.518, 6.231, -1.888], [-1.259, 5.341, -1.888], [-2.518, 2.67, -1.888], [-5.036, 3.561, -0.629], [-6.294, 0.89, -0.629], [-5.036, 0.0, -0.629], [-6.294, 4.451, -0.629], [-2.518, 3.561, -0.629], [-3.777, 0.89, -0.629], [-2.518, 0.0, -0.629], [-3.777, 4.451, -0.629], [0.0, 3.561, -0.629], [-1.259, 0.89, -0.629], [0.0, 0.0, -0.629], [-1.259, 4.451, -0.629], [-3.777, 5.341, 0.629], [-5.036, 2.67, 0.629], [-3.777, 1.78, 0.629], [-5.036, 6.231, 0.629], [-1.259, 5.341, 0.629], [-2.518, 2.67, 0.629], [-1.259, 1.78, 0.629], [-2.518, 6.231, 0.629], [-6.294, 5.341, 0.629], [-7.553, 2.67, 0.629], [-6.294, 1.78, 0.629], [-7.553, 6.231, 0.629], [-2.518, 0.0, 1.888], [-3.777, 4.451, 1.888], [-2.518, 3.561, 1.888], [-3.777, 0.89, 1.888], [0.0, 0.0, 1.888], [-1.259, 4.451, 1.888], [0.0, 3.561, 1.888], [-1.259, 0.89, 1.888], [-5.036, 0.0, 1.888], [-6.294, 4.451, 1.888], [-5.036, 3.561, 1.888], [-6.294, 0.89, 1.888], [-1.259, 1.78, 3.147], [-2.518, 6.231, 3.147], [-1.259, 5.341, 3.147], [-2.518, 2.67, 3.147], [-6.294, 1.78, 3.147], [-7.553, 6.231, 3.147], [-6.294, 5.341, 3.147], [-7.553, 2.67, 3.147], [-3.777, 1.78, 3.147], [-5.036, 6.231, 3.147], [-3.777, 5.341, 3.147], [-5.036, 2.67, 3.147], [-2.524, 0.0, 4.416], [-5.039, -0.004, 4.412], [-3.776, 4.433, 4.392], [-5.034, 3.559, 4.404], [-1.256, 0.884, 4.405], [-1.269, 4.445, 4.397], [-6.304, 0.887, 4.415], [-7.557, 3.566, 4.394], [-3.783, 0.896, 4.418], [-2.52, 3.557, 4.395], [-6.29, 4.447, 4.402], [-7.556, -0.016, 4.412], [-5.028, 6.231, 5.675], [-1.265, 5.321, 5.669], [-2.52, 6.227, 5.672], [-7.557, 2.694, 5.668], [-5.047, 2.685, 5.671], [-1.262, 1.774, 5.671], [0.002, 6.213, 5.672], [-6.282, 5.319, 5.684], [-3.782, 1.789, 5.678], [-2.519, 2.689, 5.667], [-6.304, 1.781, 5.672], [-3.776, 5.314, 5.658], [-1.262, 0.881, 6.935], [0.0, 0.009, 6.923], [-3.786, 0.879, 6.924], [-6.296, 4.438, 6.943], [-5.031, 3.563, 6.942], [-5.04, 7.126, 6.929], [-1.249, 4.442, 6.935], [-6.295, 0.888, 6.936], [-2.517, 3.562, 6.948], [-2.528, 0.008, 6.92], [0.001, 3.547, 6.946], [-3.779, 4.455, 6.947], [-7.545, 6.217, 8.15], [-3.778, 1.784, 8.161], [-6.302, 1.786, 8.172], [-1.243, 1.788, 8.169], [-1.257, 5.395, 8.147], [-5.033, 2.636, 8.172], [-3.782, 5.385, 8.169], [-6.285, 5.378, 8.168], [0.004, 2.638, 8.181], [-2.52, 6.227, 8.165], [-2.514, 2.614, 8.161], [-5.035, 6.231, 8.166], [-3.772, 1.192, 9.074], [-1.24, 1.218, 9.092], [-7.565, 6.804, 9.076], [-3.774, 4.808, 9.099], [-6.321, 1.196, 9.087], [-6.277, 4.828, 9.107], [-1.259, 4.816, 9.069], [-5.015, 3.198, 9.11], [-2.505, 6.792, 9.096], [-5.029, 6.807, 9.091], [-7.549, 3.185, 9.117], [-2.511, 3.146, 9.117], [-1.772, 0.874, 11.963], [-5.69, 1.231, 12.248], [-3.698, 0.06, 13.648], [-3.792, 4.391, 13.147], [-7.51, -0.014, 13.843], [-7.592, 4.437, 13.779], [-2.044, 2.449, 14.246], [-5.518, 2.747, 14.716], [-1.926, 7.183, 15.882], [-5.427, 7.075, 15.709], [-3.552, 2.105, 16.636], [-7.347, 1.504, 16.662], [-3.163, 4.733, 15.807], [-8.553, 3.718, 16.355], [-0.147, 0.538, 21.357], [-5.97, 3.855, 17.592], [-2.586, 4.224, 18.475], [-5.436, 1.868, 18.724], [-0.406, 4.968, 22.639], [-4.357, 7.426, 22.812], [-2.471, 2.317, 25.161], [0.693, 1.599, 23.572], [-2.5, 6.46, 24.77], [1.309, 6.091, 24.642], [-0.385, 4.121, 25.853], [-4.218, 4.406, 25.683]]}, "structure_relaxed_in_r2scan": {"lattice_angstrom": [[0.0, 7.121, 0.0], [-7.553, 0.0, 0.0], [0.264, 2.981, 41.861]], "species": ["Te", "Te", "Ti", "Ti", "Ti", "Ti", "Te", "Te", "Te", "Te", "H", "H", "H", "H", "H", "H", "H", "H", "H", "H", "H", "H", "C", "C", "C", "C", "C", "C", "C", "C", "C", "C", "C", "C", "C", "C", "C", "C", "C", "C", "C", "C", "C", "C", "C", "C", "C", "C", "C", "C", "C", "C", "C", "C", "C", "C", "C", "C", "C", "C", "C", "C", "C", "C", "C", "C", "C", "C", "C", "C", "C", "C", "C", "C", "C", "C", "C", "C", "C", "C", "C", "C", "C", "C", "C", "C", "C", "C", "C", "C", "C", "C", "C", "C", "C", "C", "C", "C", "C", "C", "C", "C", "C", "C", "C", "C", "C", "C", "C", "C", "C", "C", "C", "C", "C", "C", "C", "C", "C", "C", "C", "C", "C", "C", "C", "C", "C", "C", "C", "C", "C", "C", "C", "C", "C", "C", "C", "C", "C", "C", "C", "C", "C", "C", "C", "C", "C", "C", "C", "C", "C", "C", "C", "C", "C", "C", "C", "C", "C", "C", "C", "C", "C", "C", "C", "C", "C", "C", "C", "C", "C", "C", "C", "C", "C", "C", "C", "C", "C", "C", "C", "C", "C", "C", "C", "C", "C", "C", "C", "C", "H", "H", "H", "H", "H", "H", "H", "H", "H", "H", "H", "H", "Te", "Te", "Ti", "Te", "Ti", "Te", "Ti", "Ti", "Te", "Te", "Ti", "Ti", "Ti", "Ti", "Te", "Te", "Te", "Te", "Te", "Te", "Ti", "Ti", "Ti", "Ti", "Te", "Te"], "cartesian_positions_angstrom": [[-0.82, 4.429, -16.093], [2.952, 4.429, -15.943], [1.025, 4.428, -14.038], [4.885, 4.43, -14.041], [1.104, 0.868, -14.351], [4.805, 0.868, -14.354], [-0.822, 2.584, -12.959], [2.954, 6.255, -12.954], [-0.822, 6.274, -12.959], [2.956, 2.602, -12.954], [-1.251, 5.021, -9.072], [-3.772, 5.02, -9.073], [0.009, 2.984, -9.076], [-1.26, 1.465, -9.072], [-6.293, 1.47, -9.078], [-2.513, 2.978, -9.076], [-3.776, 1.466, -9.075], [-2.519, 6.546, -9.078], [-6.284, 5.025, -9.08], [-5.032, 2.984, -9.078], [-5.035, 6.554, -9.078], [-0.001, 6.552, -9.077], [-1.254, 4.428, -8.156], [-3.775, 0.873, -8.159], [-3.772, 4.428, -8.157], [0.008, 3.579, -8.161], [-6.294, 0.875, -8.162], [-1.262, 0.869, -8.158], [-2.52, 0.015, -8.16], [-2.513, 3.574, -8.161], [-5.032, 3.577, -8.162], [-6.288, 4.433, -8.163], [-5.035, 0.021, -8.159], [0.0, 0.022, -8.159], [-2.517, 6.227, -6.927], [-1.256, 5.345, -6.928], [-5.034, 6.229, -6.929], [-2.515, 2.666, -6.928], [0.002, 2.669, -6.929], [-5.033, 2.669, -6.929], [-3.776, 1.784, -6.928], [-6.292, 1.785, -6.929], [0.003, 6.229, -6.93], [-3.776, 5.343, -6.927], [-1.255, 1.783, -6.928], [-6.292, 5.342, -6.93], [-5.035, 7.12, -5.666], [0.0, -0.001, -5.668], [0.001, 3.56, -5.666], [-2.516, 3.561, -5.667], [-2.518, 7.12, -5.666], [-5.035, 3.559, -5.666], [-3.776, 0.891, -5.666], [-1.256, 4.451, -5.667], [-3.776, 4.45, -5.666], [-6.294, 4.451, -5.667], [-1.258, 0.891, -5.665], [-6.294, 0.891, -5.668], [-3.774, 5.34, -4.408], [-2.516, 6.231, -4.407], [0.002, 6.232, -4.408], [-5.034, 2.67, -4.406], [-6.292, 5.34, -4.407], [-1.257, 5.34, -4.408], [-5.033, 6.231, -4.407], [-2.516, 2.672, -4.408], [0.001, 2.67, -4.407], [-6.293, 1.78, -4.408], [-1.258, 1.781, -4.405], [-3.774, 1.78, -4.406], [0.0, 0.0, -3.147], [-1.259, 4.451, -3.147], [0.0, 3.561, -3.147], [-1.259, 0.89, -3.147], [-5.036, 0.0, -3.147], [-6.294, 4.451, -3.147], [-5.036, 3.561, -3.147], [-6.294, 0.89, -3.147], [-2.518, 0.0, -3.147], [-3.777, 4.451, -3.147], [-2.518, 3.561, -3.147], [-3.777, 0.89, -3.147], [-6.294, 1.78, -1.888], [0.0, 6.231, -1.888], [-6.294, 5.341, -1.888], [0.0, 2.67, -1.888], [-3.777, 1.78, -1.888], [-5.036, 6.231, -1.888], [-3.777, 5.341, -1.888], [-5.036, 2.67, -1.888], [-1.259, 1.78, -1.888], [-2.518, 6.231, -1.888], [-1.259, 5.341, -1.888], [-2.518, 2.67, -1.888], [-5.036, 3.561, -0.629], [-6.294, 0.89, -0.629], [-5.036, 0.0, -0.629], [-6.294, 4.451, -0.629], [-2.518, 3.561, -0.629], [-3.777, 0.89, -0.629], [-2.518, 0.0, -0.629], [-3.777, 4.451, -0.629], [0.0, 3.561, -0.629], [-1.259, 0.89, -0.629], [0.0, 0.0, -0.629], [-1.259, 4.451, -0.629], [-3.777, 5.341, 0.629], [-5.036, 2.67, 0.629], [-3.777, 1.78, 0.629], [-5.036, 6.231, 0.629], [-1.259, 5.341, 0.629], [-2.518, 2.67, 0.629], [-1.259, 1.78, 0.629], [-2.518, 6.231, 0.629], [-6.294, 5.341, 0.629], [-7.553, 2.67, 0.629], [-6.294, 1.78, 0.629], [-7.553, 6.231, 0.629], [-2.518, 0.0, 1.888], [-3.777, 4.451, 1.888], [-2.518, 3.561, 1.888], [-3.777, 0.89, 1.888], [0.0, 0.0, 1.888], [-1.259, 4.451, 1.888], [0.0, 3.561, 1.888], [-1.259, 0.89, 1.888], [-5.036, 0.0, 1.888], [-6.294, 4.451, 1.888], [-5.036, 3.561, 1.888], [-6.294, 0.89, 1.888], [-1.259, 1.78, 3.147], [-2.518, 6.231, 3.147], [-1.259, 5.341, 3.147], [-2.518, 2.67, 3.147], [-6.294, 1.78, 3.147], [-7.553, 6.231, 3.147], [-6.294, 5.341, 3.147], [-7.553, 2.67, 3.147], [-3.777, 1.78, 3.147], [-5.036, 6.231, 3.147], [-3.777, 5.341, 3.147], [-5.036, 2.67, 3.147], [-2.52, 0.0, 4.407], [-5.038, 0.0, 4.406], [-3.774, 4.452, 4.407], [-5.034, 3.561, 4.407], [-1.261, 0.891, 4.406], [-1.258, 4.452, 4.407], [-6.297, 0.891, 4.407], [-7.553, 3.561, 4.406], [-3.779, 0.891, 4.407], [-2.516, 3.559, 4.407], [-6.293, 4.451, 4.407], [-7.556, 0.0, 4.406], [-5.036, 6.232, 5.665], [-1.259, 5.341, 5.667], [-2.518, 6.233, 5.666], [-7.553, 2.673, 5.666], [-5.036, 2.672, 5.666], [-1.259, 1.78, 5.664], [-0.0, 6.233, 5.665], [-6.295, 5.342, 5.665], [-3.777, 1.781, 5.666], [-2.518, 2.672, 5.667], [-6.295, 1.78, 5.665], [-3.777, 5.342, 5.665], [-1.258, 0.889, 6.925], [-0.0, 0.004, 6.927], [-3.777, 0.887, 6.927], [-6.297, 4.449, 6.927], [-5.038, 3.564, 6.929], [-5.035, 7.125, 6.926], [-1.261, 4.449, 6.929], [-6.294, 0.888, 6.926], [-2.52, 3.565, 6.928], [-2.517, 0.004, 6.928], [-0.002, 3.564, 6.929], [-3.779, 4.449, 6.928], [-7.557, 6.214, 8.159], [-3.777, 1.797, 8.158], [-6.295, 1.795, 8.159], [-1.257, 1.797, 8.155], [-1.262, 5.362, 8.161], [-5.036, 2.65, 8.158], [-3.78, 5.363, 8.158], [-6.298, 5.361, 8.159], [0.001, 2.651, 8.158], [-2.521, 6.216, 8.161], [-2.517, 2.647, 8.155], [-5.039, 6.216, 8.159], [-3.776, 1.204, 9.075], [-1.257, 1.202, 9.068], [-7.556, 6.812, 9.072], [-3.782, 4.767, 9.072], [-6.295, 1.202, 9.074], [-6.298, 4.766, 9.076], [-1.26, 4.773, 9.08], [-5.036, 3.238, 9.078], [-2.52, 6.811, 9.076], [-5.04, 6.815, 9.071], [-7.554, 3.238, 9.079], [-2.514, 3.239, 9.072], [-1.884, 1.248, 12.127], [-5.657, 1.236, 12.158], [-3.721, 0.112, 13.72], [-3.801, 4.438, 13.324], [-7.584, 0.138, 13.716], [-7.548, 4.458, 13.3], [-1.912, 2.736, 14.678], [-5.683, 2.656, 14.652], [-1.9, 7.176, 15.974], [-5.651, 6.954, 15.562], [-4.185, 1.718, 16.914], [-7.238, 1.77, 16.745], [-3.428, 4.825, 15.923], [-7.962, 4.767, 15.899], [-0.565, 1.702, 22.406], [-5.684, 4.04, 17.231], [-1.928, 3.261, 17.631], [-5.745, 0.902, 18.936], [-0.557, 6.013, 22.399], [-4.33, 7.41, 22.737], [-2.507, 1.79, 24.55], [1.391, 1.788, 24.54], [-2.506, 5.911, 24.545], [1.392, 5.912, 24.54], [-0.557, 3.85, 25.404], [-4.336, 3.85, 25.33]]}}], "notes_on_the_results": {"notes": ["at hole barriers under 0.59 eV the Fermi level is inside r²SCAN's own valence band, whose holes may hold the barrier up", "the search could add or remove atoms at the chemical potentials given, as if from a reservoir, and the interface energy includes what that gained; had the two crystals been their only source, with pure elements left over, the same cells would give 0.05 J/m², or less if those elements reacted in turn", "in cells 1 and 2 the thin contact has sheared, changed its structure or lost its order, as most atoms in its middle have left its crystal's sites, and the interface energy includes what that gained"]}, "run_times": ["structure search with the learned potential PET-MAD, 2 runs (204 to 228 atoms): 1,219 to 1,607 s each on 16 vCPUs (AMD EPYC).", "r²SCAN relaxation in our DFT code, 2 runs (204 to 228 atoms): 280 to 453 s each on 16 vCPUs (AMD EPYC, Intel Xeon).", "r²SCAN single point in our DFT code, 2 runs (204 to 228 atoms): 734 to 864 s each on 16 vCPUs (Intel Xeon)."]}